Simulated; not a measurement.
{"material": "amorphous Hf₄₃Al₃₁Y₁₅La₁₁ oxynitride with 24% N", "family": "amorphous high-κ oxides", "design": {"base": "Hf", "second": "Y", "second_percent": 15, "third": "Al", "third_percent": 31, "fourth": "La", "fourth_percent": 11, "nitrogen": 24}, "nominal_atomic_percent": {"Al": 12.25, "Hf": 16.99, "La": 4.35, "N": 14.52, "O": 45.98, "Y": 5.93}, "method": "One cell of this glass, which learned potentials quenched from the melt and DFT then relaxed. One cell's values scatter about the glass's. Springs kept the hot anions from pairing. So fast a quench leaves more disorder than a real glass has, and the composition may really crystallise or unmix. VASP then calculated the cells in r²SCAN+rVV10 at one k-point, without spin. A cell counts as relaxed if no force is over 0.15 eV/Å. A learned potential proposes how the ions follow a strain or a field, and directions in which it slides are pinned. That can leave one cell's modulus a fifth too high. The moduli are Voigt's averages, an upper bound. Neighbours are counted within 1.32 times the cation's usual distance to its three nearest anions, and their means are over the cations. The mean bond length averages each kind of bond's median. The formation energy is from the elements' crystals and molecules, whose runs had their own cutoff and k-meshes, with no correction. The electrons' responses are plain r²SCAN's. The spectrum is of independent electrons on a finer mesh, with the empty bands raised by HSE06's shift. Tauc's line is fitted where α is 30,000 to 200,000 per cm, and no gap is given where it ends well below the cells' lowest transitions. The index is at 633 nm, from ε∞ in a finite field, with that spectrum's dispersion.", "check_against_measurements": {"summary": "Against measurements on dense films and bulk glasses of oxides and oxynitrides, this method's mean error, and its root-mean-square error in a change, were: density 1% low and 5% (45 cases); Young's modulus 18% low and 21% (29 cases); index 1% high and 3% (34 cases); dielectric constant κ 3% low and 37% (76 cases); Tauc gap 13% low and 23% (31 cases, and 1 with no value). Over amorphous materials of all sorts, they were 1% high and 2% for 50 bond lengths, and 1% high and 13% for 53 coordination numbers. No formation energy or thermal conductivity was compared.", "properties": {"density": {"bar": "met", "least_change_taken_as_resolved": "12%"}, "Young's modulus": {"bar": "missed, with an error in a change of 21% (23% among films), against a bar of 11% and 64% for predicting no change", "least_change_taken_as_resolved": "26%"}, "refractive index": {"bar": "missed, with an error in a change of 4.1% among films, against a bar of 3.5% and 19% for predicting no change", "least_change_taken_as_resolved": "7%"}, "dielectric constant κ": {"bar": "missed, with an error in a change of 37% (45% among films), against a bar of 15% and 90% for predicting no change", "least_change_taken_as_resolved": "57%"}, "Tauc gap": {"bar": "missed, with an error in a change of 23%, against a bar of 9% and 39% for predicting no change", "least_change_taken_as_resolved": "26%"}, "mean bond length": {"bar": "missed, with an error in a change of 2.7% among films, against a bar of 2% and 22% for predicting no change", "least_change_taken_as_resolved": "4%"}, "mean coordination number": {"bar": "missed, with an error in a change of 13% (15% among films), against a bar of 10% and 69% for predicting no change", "least_change_taken_as_resolved": "17%"}}}, "atoms_in_the_cell": {"Al": 12, "Hf": 17, "La": 5, "N": 15, "O": 46, "Y": 6}, "density_g_per_cm3": 6.872, "youngs_modulus_gpa": 123.645, "mean_coordination": 5.6, "mean_bond_length_angstrom": 2.152, "formation_energy_ev_per_atom": -3.085, "static_dielectric_constant": 19.59, "refractive_index": 2.12, "tauc_gap_ev": 4.115, "bulk_modulus_gpa": 110.413, "shear_modulus_gpa": 47.072, "electronic_dielectric_constant": 4.317, "hse06_gap_between_levels_at_gamma_ev": 3.903, "failures": [], "structure_from_the_learned_potential": {"cubic_cell_side_angstrom": 11.045, "positions_angstrom": {"Al": [[0.352, 4.403, 1.352], [9.574, 9.942, 8.55], [4.724, 9.968, 9.911], [2.384, 6.602, 0.582], [2.614, 6.946, 8.382], [8.942, 4.612, 6.801], [7.872, 2.415, 7.772], [9.222, 9.044, 3.06], [10.202, 7.083, 1.073], [0.901, 10.405, 2.284], [3.926, 5.269, 4.782], [6.632, 10.392, 4.259]], "Hf": [[0.452, 2.067, 4.453], [1.022, 9.245, 10.18], [10.641, 1.511, 0.828], [1.68, 10.214, 7.193], [7.061, 8.687, 7.624], [9.403, 7.483, 5.918], [5.377, 2.776, 10.667], [5.233, 0.361, 7.33], [4.587, 8.31, 5.949], [9.365, 4.225, 3.472], [0.861, 5.356, 6.135], [2.042, 4.297, 9.941], [8.141, 1.351, 2.618], [4.928, 8.418, 1.829], [2.81, 3.3, 2.264], [6.912, 6.672, 3.914], [10.826, 1.604, 8.172]], "La": [[6.143, 3.082, 4.979], [1.765, 7.904, 3.83], [5.538, 5.328, 8.386], [3.759, 0.175, 4.079], [8.493, 4.067, 10.857]], "N": [[8.346, 10.515, 3.724], [5.996, 9.984, 5.991], [9.499, 3.057, 1.682], [8.672, 7.606, 4.061], [9.238, 2.278, 4.357], [0.311, 10.798, 8.835], [7.439, 4.765, 3.758], [0.801, 7.512, 0.318], [0.315, 0.694, 6.175], [2.173, 4.853, 1.023], [9.013, 9.201, 6.923], [1.499, 5.434, 8.082], [3.87, 3.331, 9.302], [2.909, 9.351, 5.605], [1.643, 8.464, 8.371]], "O": [[6.246, 1.04, 3.686], [2.292, 5.821, 4.872], [6.882, 7.277, 6.129], [9.518, 3.201, 7.658], [9.12, 8.43, 1.42], [0.118, 0.835, 2.822], [6.889, 1.429, 6.701], [3.942, 2.181, 0.982], [9.081, 6.367, 10.847], [2.384, 1.874, 3.718], [4.352, 1.547, 5.98], [8.9, 0.709, 8.025], [0.702, 3.68, 3.052], [9.77, 1.926, 10.113], [3.321, 7.346, 1.851], [5.387, 9.413, 3.459], [1.344, 2.517, 0.517], [10.367, 5.69, 2.153], [5.653, 9.204, 0.151], [0.805, 10.81, 0.558], [4.77, 6.847, 4.49], [6.128, 4.594, 10.66], [6.912, 1.988, 0.926], [4.078, 7.014, 7.39], [7.116, 2.562, 9.328], [10.073, 8.633, 9.659], [7.281, 4.076, 6.984], [8.963, 0.285, 1.11], [9.36, 6.134, 7.558], [11.042, 4.645, 10.55], [5.295, 0.631, 9.675], [1.213, 3.385, 5.91], [0.306, 7.343, 5.688], [4.424, 4.378, 6.234], [11.001, 9.179, 3.128], [5.142, 9.455, 8.263], [3.087, 0.452, 7.93], [6.838, 7.216, 8.959], [2.532, 9.909, 2.662], [7.828, 9.769, 9.337], [9.952, 4.987, 5.388], [4.185, 4.112, 3.488], [3.132, 6.301, 9.996], [3.064, 9.989, 10.441], [1.39, 2.566, 8.848], [6.442, 7.221, 1.958]], "Y": [[10.704, 6.534, 9.275], [7.797, 0.694, 10.34], [9.099, 0.257, 5.743], [7.678, 8.043, 10.846], [2.608, 1.129, 10.249], [2.974, 2.827, 7.165]]}}, "structure_relaxed_by_dft": {"cubic_cell_side_angstrom": 11.016, "positions_angstrom": {"Al": [[0.336, 4.359, 1.347], [9.56, 9.907, 8.527], [4.708, 9.91, 9.845], [2.387, 6.58, 0.59], [2.614, 6.919, 8.369], [8.898, 4.601, 6.779], [7.838, 2.414, 7.765], [9.224, 9.024, 3.028], [10.178, 7.069, 1.071], [0.931, 10.387, 2.28], [3.921, 5.272, 4.796], [6.638, 10.35, 4.25]], "Hf": [[0.425, 2.077, 4.439], [1.016, 9.221, 10.161], [10.617, 1.494, 0.813], [1.646, 10.175, 7.167], [7.064, 8.659, 7.586], [9.333, 7.437, 5.868], [5.367, 2.776, 10.674], [5.212, 0.361, 7.327], [4.564, 8.322, 5.983], [9.32, 4.28, 3.459], [0.833, 5.354, 6.14], [2.033, 4.276, 9.93], [8.138, 1.352, 2.611], [4.88, 8.452, 1.798], [2.79, 3.296, 2.276], [6.877, 6.683, 3.867], [10.789, 1.619, 8.151]], "La": [[6.115, 3.077, 4.969], [1.784, 7.878, 3.839], [5.513, 5.301, 8.386], [3.786, 0.207, 4.039], [8.481, 4.059, 10.822]], "N": [[8.35, 10.492, 3.704], [6.029, 9.945, 5.989], [9.517, 3.057, 1.671], [8.671, 7.558, 3.981], [9.183, 2.31, 4.344], [0.29, 10.766, 8.814], [7.381, 4.761, 3.713], [0.802, 7.481, 0.311], [0.298, 0.695, 6.158], [2.165, 4.842, 1.032], [9.021, 9.176, 6.885], [1.518, 5.4, 8.069], [3.86, 3.288, 9.287], [2.908, 9.36, 5.586], [1.63, 8.428, 8.349]], "O": [[6.247, 1.031, 3.682], [2.279, 5.791, 4.883], [6.987, 7.218, 6.092], [9.479, 3.187, 7.624], [9.108, 8.428, 1.388], [0.106, 0.827, 2.817], [6.853, 1.435, 6.696], [3.934, 2.152, 1.015], [9.056, 6.344, 10.825], [2.358, 1.856, 3.714], [4.333, 1.536, 5.967], [8.858, 0.717, 8.023], [0.718, 3.693, 3.066], [9.74, 1.932, 10.084], [3.318, 7.318, 1.863], [5.393, 9.387, 3.447], [1.35, 2.521, 0.517], [10.345, 5.674, 2.144], [5.655, 9.215, 0.131], [0.842, 10.791, 0.56], [4.766, 6.841, 4.529], [6.1, 4.592, 10.669], [6.902, 1.972, 0.937], [4.065, 6.969, 7.369], [7.075, 2.573, 9.318], [10.025, 8.606, 9.651], [7.244, 4.068, 6.982], [8.948, 0.273, 1.088], [9.365, 6.101, 7.541], [11.009, 4.62, 10.513], [5.285, 0.597, 9.598], [1.162, 3.376, 5.92], [0.293, 7.326, 5.671], [4.41, 4.358, 6.233], [11.007, 9.146, 3.101], [5.091, 9.383, 8.193], [3.059, 0.433, 7.912], [6.808, 7.189, 8.931], [2.574, 9.887, 2.627], [7.793, 9.74, 9.272], [9.893, 5.001, 5.363], [4.165, 4.106, 3.5], [3.136, 6.282, 9.98], [3.064, 9.938, 10.414], [1.385, 2.547, 8.843], [6.397, 7.249, 1.928]], "Y": [[10.68, 6.529, 9.247], [7.766, 0.677, 10.307], [9.047, 0.273, 5.743], [7.642, 8.018, 10.823], [2.62, 1.121, 10.236], [2.946, 2.817, 7.138]]}}, "run_times": ["melt and quench on the learned potential PET-MAD-S 1.6 (with VASP's single points, to correct its pressure), 6 runs (99 to 101 atoms): 4,751 to 6,464 s each on 4 vCPUs (AMD EPYC, Intel Xeon).", "r²SCAN+rVV10 relaxation in VASP, 6 runs (99 to 101 atoms): 251 to 2,061 s each on 16 vCPUs (AMD EPYC).", "r²SCAN response to a field in VASP, 4 runs (99 to 101 atoms): 1,071 to 5,526 s each on 16 vCPUs (AMD EPYC).", "r²SCAN+rVV10 force constants in VASP, 4 runs (99 to 101 atoms): 692 to 1,296 s each on 16 vCPUs (AMD EPYC, Intel Xeon).", "r²SCAN+rVV10 elastic constants in VASP, 6 runs (99 to 101 atoms): 993 to 2,431 s each on 16 vCPUs (AMD EPYC, Intel Xeon).", "HSE06 levels in VASP, 4 runs (99 to 101 atoms): 151 to 395 s each on 16 vCPUs (AMD EPYC, Intel Xeon).", "r²SCAN optical spectrum in VASP, 4 runs (99 to 101 atoms): 723 to 1,017 s each on 16 vCPUs (AMD EPYC, Intel Xeon)."]}